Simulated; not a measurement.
{"formula": "YBiO4", "space_group": "P2/c", "property": "point defect", "of": {"defect": "F on O's site", "site": ["O", "4g", 0.2442, 0.0593, 0.5709]}, "method": {"name": "HSE06 supercell at one k-point, with the atoms held where r²SCAN left them after a search in PBEsol, and corrected for its size", "program": "VASP 6.6.1, with our DFT code for the band gap and the permittivities, and pydefect 0.10.1 for the correction"}, "notes": ["Charges from +1 to −1 were calculated, in a supercell of 72 atoms whose images lie 9.6 Å apart. There, at one mean-value k-point, away from Γ, VASP relaxed twelve defect structures with PBEsol, and then, with r²SCAN, the best at each charge that the defect held. A relaxation stops, often at its first step in the second functional, once it is predicted to gain under 4 meV more in the first or 8 meV in the second, and that gain is counted. One that runs out of steps may have up to 50 meV left. The size correction (after Kumagai and Oba) uses a static permittivity of 18 to 32 by axis. Of two sites it is on the one that is lowest at a charge of +1, by 0.03 eV in PBEsol. Its other charges were started only there, and on another site its levels may differ.", "Only the nearest neighbours are listed, so longer bonds may be left out.", "The remaining notes are on the crystal's structure and ground state.", "The gap in r²SCAN is typically 20 to 30% too narrow, by our tests."], "caution": "Some of these results are doubtful; see the notes after them.", "values": {"host_band_gap_eV": 2.16, "stable_charges": null, "transition_levels": [{"charges": "+1/-1", "above_valence_band_eV": null, "below_conduction_band_eV": null}]}, "structure": {"cell": {"a": 5.251, "b": 5.509, "c": 5.469, "beta": 94.39}, "sites": [["Y", "2e", 0, 0.2341, 0.25], ["Bi", "2f", 0.5, 0.7147, 0.25], ["O", "4g", 0.2442, 0.0593, 0.5709], ["O", "4g", 0.2529, 0.4508, 0.9779]], "relaxed_in": "r²SCAN", "starting_structure": "a calculated one, made by putting other elements into a structure from the Materials Project or the Crystallography Open Database and relaxing it with the learned potential PET-OMat"}, "ground_state": {"method": "r²SCAN", "program": "our DFT code", "energy_above_hull_meV_per_atom": 0, "magnetic_order": "none"}, "notes_on_the_results": {"notes": ["VASP then ran HSE06 on two of the defect's structures and on the perfect cell, with the atoms held. Those are the states that were stable in r²SCAN or might become so, and the hybrid hasn't tested any other charge. The valence-band top is the perfect cell's highest level, moved by r²SCAN's step from its k-point to the true top, and the gap of 2.2 eV is HSE06's by our DFT code. These values leave out spin–orbit coupling, which widens the ground state's gap by 0.03 eV.", "As the Fermi level rises through the gap, the defect's charge seems to go from +1 to −1. (+1/−1) isn't settled: at a charge of 0, the search for a trapped electron found only one that has at most a quarter of its orbital on any one atom, and whose depth this method can't give. Such a carrier can still be a small polaron that one atom shares with its neighbours. By r²SCAN or r²SCAN+rVV10, with the self-interaction taken out, most that we examined had over two thirds of their orbital on seven atoms. Whatever that state's energy, the charges +1 and −1 cross 1.87 eV above the valence-band top and 0.29 eV below the conduction-band bottom, so the donor level is at least that deep. The charge of −1 may not be stable at all, since the state at a charge of 0 may lie lower.", "Counting from the valence-band top, the study from r²SCAN's energies, in the same gap, has (+1/−1) unsettled at 1.93 eV. Not all of that study's levels are settled.", "At a charge of +1, it has 1 Bi at 2.21 Å, 2 Y at 2.37 Å and 2 O at 2.64 Å, where O had 1 Bi at 2.03 Å, 2 Y at 2.31 Å and 2 O at 2.70 to 2.75 Å. At a charge of −1, it has 2 Y at 2.25 Å, 1 Bi at 2.37 Å and 2 O at 2.52 to 2.69 Å, where O had 1 Bi at 2.03 Å, 2 Y at 2.31 Å and 2 O at 2.70 to 2.81 Å, and lies 0.3 Å off the site."], "on_the_method": {"known_error": "Twenty donors' levels were 0.13 eV from measured ones on average, but the eight deeper than 0.1 eV were 0.3 off and the worst 1.2."}}, "run_times": {"this_property": ["Our DFT code, r²SCAN single point (12 atoms, 60 k-points): 5 s on 4 vCPUs (Intel Xeon 6975P-C).", "Our DFT code, HSE06 single point with band energies (12 atoms, 90 k-points, bands at 1 k-point): 70 s on 16 vCPUs (AMD EPYC).", "Our DFT code, r²SCAN single point with band energies (12 atoms, 126 k-points, bands at 4 k-points): 10 s on 4 vCPUs (AMD EPYC).", "Our DFT code, r²SCAN DFPT Γ-point phonons, permittivity and Born charges with their ground state (12 atoms, 150 k-points, further k-points of its own for the field's response): 2.1 min on 16 vCPUs (AMD EPYC).", "pydefect, finite-size charge corrections, 16 runs: 2 to 4 s each on 4 vCPUs, summing to 48 s.", "Its runs, timed or not, include those on the perfect crystal, and the semilocal search for the defect's structures."]}}